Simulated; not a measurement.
{"formula": "GaAl3P4", "space_group": "P-43m", "property": "a dopant's or impurity's charge states, levels and formation energy", "of": {"defect": "interstitial Li"}, "series": ["Guests between the atoms in GaAl3P4 (P-43m)", "Li between the atoms in different crystals"], "results": {"r²SCAN": {"method": {"name": "r²SCAN supercell at one k-point, searched from several starting structures in PBEsol, corrected for its size, and set against HSE06's band edges, with the energies of the states that are stable or nearly so from a larger supercell of 96 atoms", "program": "VASP 6.6.1 for the supercells and the alignment of the band edges, and our DFT code for the host's permittivities, gap in HSE06 and competing phases, with our own scripts for the search, the relaxations and the size correction", "known_error": "As it's run here, against 10 measured levels of interstitials (all in Si or Ge), this method was 0.08 eV off on average, or 7% of the gap (18% at worst), where guessing mid-gap is 27% off. Any that it didn't find in the gap (2) count as at its edge. That passed our mark. The tests of the method as it's run here weren't blind: the calculation, and our rules for which values count, were refined after results on those cases had been seen, though nothing was fitted to them. Formation energies were checked only for 8 interstitial 3d metals in Si, and were 0.43 eV (16%) from measured ones on average, and mostly too low.", "formation_energies": "They are VASP's, all lowered by 0.01 eV, which is our DFT code's difference from it on single points at a charge of +1, each with its own elements. That is because VASP's PAW files here are lighter."}, "values": {"host_band_gap_in_HSE06_eV": 2.31, "stable_charges": [1, 0], "transition_levels": [{"charges": "+1/0", "rests_on": "a hydrogen-like model with r²SCAN's band mass", "above_valence_band_eV": 2.16, "below_conduction_band_eV": 0.15, "kind": "shallow donor"}], "formation_energy_with_fermi_level_at_valence_band_top_eV": {"+1": -0.79, "0": 1.37}, "formation_energy_with_fermi_level_in_mid_gap_eV": 0.37, "growth_for_these_energies": {"favours_the_defect": "most", "chemical_potentials_from_elements_at_0_K_eV": {"Li": -0.9}, "in_equilibrium_with": ["solid Li₂Ga₇ from the Materials Project", "solid GaP from the Materials Project", "solid AlP from the Materials Project", "solid Li₃AlP₂ from our own calculations"]}}, "bader_charges": {"method": "Bader's partition of r²SCAN's density in our DFT code, on VASP's structures and spins, in units of e. They are usually much smaller than formal charges.", "by_the_cell's_charge": {"+1": {"guest": 0.86, "nearest_neighbours": [{"element": "Ga", "count": 2, "mean_charge": 0.9, "in_the_perfect_crystal": 0.93}, {"element": "Al", "count": 4, "mean_charge": 2.2, "in_the_perfect_crystal": 2.21}, {"element": "P", "count": 4, "mean_charge": -1.94, "in_the_perfect_crystal": -1.89}]}}}, "second_code": {"method": "Our DFT code repeated the stable states in r²SCAN as single points on VASP's structures and spins, with its own PAW files and its own energies of the elements. It then searched each for a lower electronic state, with the spin free and the atoms held. The structures, the band edges, any change in a larger supercell and any hydrogen-like estimate are taken from the first calculation, so those aren't checked.", "formation_energy_from_the_elements_in_mid_gap": {"VASP_eV": -0.52, "dft_eV": -0.53, "difference_as_percent": -1.5}, "search_by_charge": {"+1": "It found no state more than 0.05 eV lower."}}}, "HSE06": {"method": {"name": "HSE06 supercell at one k-point, with the atoms relaxed from where r²SCAN left them after a search in PBEsol, and corrected for its size, with r²SCAN's changes of energy in a larger supercell of 96 atoms", "program": "Our DFT code, after the semilocal runs in VASP 6.6.1, with our own scripts for the search, the relaxations and the size correction", "known_error": "As it's run here, against 9 measured levels of interstitials (all in Si or Ge), this method was 0.13 eV off on average, or 12% of the gap (28% at worst), where guessing mid-gap is 26% off. Any that it didn't find in the gap (2) count as at its edge. That missed our pass mark, since it lacked over a fifth of the levels. It gave no value for 1 more. The tests of the method as it's run here weren't blind: the calculation, and our rules for which values count, were refined after results on those cases had been seen, though nothing was fitted to them."}, "values": {"host_band_gap_eV": 2.31, "stable_charges": [1, 0], "transition_levels": [{"charges": "+1/0", "rests_on": "a hydrogen-like model with r²SCAN's band mass", "above_valence_band_eV": 2.16, "below_conduction_band_eV": 0.15, "kind": "shallow donor"}]}}, "DD-RSH-CAM": {"method": {"name": "DD-RSH-CAM supercell at one k-point, with the atoms relaxed from where r²SCAN left them after a search in PBEsol, and corrected for its size, with r²SCAN's changes of energy in a larger supercell of 96 atoms", "program": "Our DFT code, after the semilocal runs in VASP 6.6.1, with our own scripts for the search, the relaxations and the size correction", "known_error": "As it's run here, against 9 measured levels of interstitials (all in Si or Ge), this method was 0.23 eV off on average, or 20% of the gap (54% at worst), and mostly too high, where guessing mid-gap is 26% off. Any that it didn't find in the gap (2) count as at its edge. That missed our pass mark, since it lacked over a fifth of the levels. It gave no value for 1 more. The tests of the method as it's run here weren't blind: the calculation, and our rules for which values count, were refined after results on those cases had been seen, though nothing was fitted to them."}, "values": {"host_band_gap_eV": 2.46, "stable_charges": [1, 0], "transition_levels": [{"charges": "+1/0", "rests_on": "a hydrogen-like model with r²SCAN's band mass", "above_valence_band_eV": 2.31, "below_conduction_band_eV": 0.15, "kind": "shallow donor"}]}}}, "agreement": "The functionals r²SCAN, HSE06 and DD-RSH-CAM agree that this defect can turn positive (a donor level), and that it is stable at a charge of +1 and 0. A level counts here however deep it is, and needn't dope the crystal. The one level that can be compared is (+1/0): r²SCAN, HSE06 and DD-RSH-CAM make it shallow by the same hydrogen-like model, and differ by under 1% of the gap. These results aren't independent: the hybrids start from r²SCAN's structures and spins, or from each other's, and try no other charge, and r²SCAN takes HSE06's band edges.", "formation_energy_from_the_elements_in_mid_gap": {"about": "The guest comes from its element at 0 K, and any atom that it replaces returns to its own, so no compound limits their chemical potentials. The Fermi level is in the middle of HSE06's gap, and each method has its own lowest charge there. The elements have r²SCAN's structures and magnetic orders in each method, but for weak moments and moves worth under 0.05 eV, and any change that r²SCAN found in a larger supercell is added in each. Unless it's noted otherwise, the r²SCAN and rev-vdW-DF2 values are VASP's, shifted by our DFT code's difference from it on single points in r²SCAN. The HSE06 value comes from the same code and supercells as its levels, with no dispersion forces. The rev-vdW-DF2 value comes from single points in VASP on r²SCAN's structures and spins, at each charge within 0.5 eV of the lowest in r²SCAN. HSE06's and rev-vdW-DF2's formation energies haven't been checked against measurements.", "r²SCAN": {"program": "VASP, shifted towards our DFT code", "charge": 1, "energy_eV": -0.53}, "HSE06": {"program": "our DFT code", "charge": 1, "energy_eV": -0.5, "by_charge_with_fermi_level_at_valence_band_top_eV": {"+1": -1.65}}, "rev-vdW-DF2": {"program": "VASP, shifted towards our DFT code", "charge": 1, "energy_eV": -0.44}, "agreement": {"on_the_sign": "they agree", "spread_eV": 0.09, "spread_as_percent_of_the_mean_size": 18}}, "explaining_quantities": {"about": "These are for the first supercell, and the charges that came out stable, except those whose energy is only an estimate. Each functional relaxes from the last one's structure, and stops once it's predicted to gain under 8 meV more (16 in r²SCAN, after its first step), so distances may be a few hundredths of an Å off its own minimum, or still the last one's. One k-point can split bonds that should be equal, by as much as 6% for a soft centre in a narrow gap, and so a splitting of that size doesn't show a real distortion. A guest's move off its site may be false too. Orbitals are Kohn–Sham ones at the supercell's one k-point, which misses the band edges, and count from that functional's own valence-band top with no correction for the cell's charge, so they aren't transition levels. The nearest atoms needn't all be bonded.", "host_band_edges_on_r²SCAN's_structure_with_the_mean_potentials_aligned": {"r²SCAN": {"valence_band_top_eV": 0.0, "conduction_band_bottom_eV": 1.94}, "HSE06": {"valence_band_top_eV": -0.29, "conduction_band_bottom_eV": 2.02}}, "host_static_permittivity_in_r²SCAN_principal_values": [10.0, 10.0, 10.0], "r²SCAN": {"moments_and_shares": "within VASP's atomic spheres", "by_charge": {"+1": {"no_atom_moved_in_this_functional": true, "nearest_atoms_Å": {"P": [2.38, 2.39, 2.39, 2.4], "Ga": [2.78, 2.81], "Al": [2.8, 2.8, 2.81, 2.81]}, "largest_move_of_a_host_atom_Å": 0.07, "the_cell's_moment_μB": 0, "highest_filled_orbital": {"eV": -0.56, "percent_on_the_guest": 0}, "lowest_empty_orbital": {"eV": 2.26, "percent_on_the_guest": 0}}}}, "HSE06": {"moments_and_shares": "Hirshfeld's and Voronoi's, in our DFT code", "by_charge": {"+1": {"no_atom_moved_in_this_functional": true, "nearest_atoms_Å": {"P": [2.38, 2.39, 2.39, 2.4], "Ga": [2.78, 2.81], "Al": [2.8, 2.8, 2.81, 2.81]}, "largest_move_of_a_host_atom_Å": 0.07, "the_cell's_moment_μB": 0, "highest_filled_orbital": {"eV": -0.6, "percent_on_the_guest": 0}, "lowest_empty_orbital": {"eV": 2.66, "percent_on_the_guest": 1}}}}, "DD-RSH-CAM": {"moments_and_shares": "Hirshfeld's and Voronoi's, in our DFT code", "by_charge": {"+1": {"no_atom_moved_in_this_functional": true, "nearest_atoms_Å": {"P": [2.39, 2.39, 2.4, 2.4], "Ga": [2.78, 2.81], "Al": [2.8, 2.8, 2.81, 2.81]}, "largest_move_of_a_host_atom_Å": 0.07, "the_cell's_moment_μB": 0, "highest_filled_orbital": {"eV": -0.59, "percent_on_the_guest": 0}, "lowest_empty_orbital": {"eV": 2.83, "percent_on_the_guest": 2}}}}}, "structure": {"host": {"relaxed_in": "r²SCAN", "relaxed_by": "our DFT code", "cell": {"a": 5.473}, "sites": [["Ga", "1a", 0, 0, 0], ["Al", "3c", 0, 0.5, 0.5], ["P", "4e", 0.2502, 0.2502, 0.2502]], "starting_structure": "an ordered model of a disordered alloy, made by putting other elements into a structure from the Materials Project or the Crystallography Open Database and relaxing it with the learned potential PET-OMat"}, "defect_in_r²SCAN": {"supercell_vectors_Å": [[-5.473, -5.473, 5.473], [-5.473, 5.473, 5.473], [-5.473, 0.0, -10.945]], "the_16_nearest_atoms_from_the_guest_by_charge_Å": {"+1": [["P", 1.36, 1.39, -1.38], ["P", 1.36, -1.39, 1.39], ["P", -1.38, -1.38, -1.38], ["P", -1.38, 1.38, 1.38], ["Ga", 2.78, 0.0, 0.01], ["Al", -0.01, 0.0, -2.8], ["Al", -0.01, -2.8, 0.01], ["Al", -0.01, 2.81, 0.0], ["Ga", -2.81, 0.0, 0.0], ["Al", -0.01, 0.0, 2.81], ["P", 4.11, -1.38, -1.37], ["P", 4.11, 1.38, 1.39], ["P", 1.37, 4.11, 1.38], ["P", 1.36, -1.38, -4.12], ["P", 1.37, 1.38, 4.12], ["P", 1.37, -4.12, -1.37]]}}}, "notes": {"on all the methods": ["Charges from +1 to −1 were calculated, in a supercell of 48 atoms whose images lie 9.5 Å apart. There, at one mean-value k-point, away from Γ, VASP relaxed 37 defect structures with PBEsol, and then, with r²SCAN, the best at each charge that the defect held. A relaxation stops, often at its first step in the second functional, once it is predicted to gain under 4 meV more in the first or 8 meV in the second (16 after its first step), and that gain is counted. One that runs out of steps may have up to 50 meV left. The size correction (after Kumagai and Oba) uses a static permittivity of 10.0. Of the structures in PBEsol, 24 began from random places, at a charge of +1. An earlier best structure at each such charge was also relaxed further in PBEsol, towards a tolerance of 0.2 meV. Where PBEsol left other forms near the best there, the lowest few were relaxed in r²SCAN too. That stage found no clearly lower state that is counted.", "At a charge of +1, it has 4 P at 2.39 Å, 2 Ga at 2.80 Å and 4 Al at 2.81 Å.", "Only its likeliest places and some random ones were calculated, so a lower one may have been missed.", "A guest that takes a host atom's site, and leaves that atom between the others, can count as this defect too, but the search often misses such forms. The values aren't compared with those of the two as separate defects, which may cost less.", "Only the nearest neighbours are listed, so longer bonds may be left out.", "Every value leaves out spin–orbit coupling, which in r²SCAN narrows the host's gap by 0.02 eV (1%).", "The host was relaxed with its symmetry kept. On a coarser k-mesh that both codes took, VASP's gap with the supercell's PAW files differs from our DFT code's in HSE06 by +0.003 eV (+0.1%), and in DD-RSH-CAM by +0.009 eV (+0.4%).", "DD-RSH-CAM's share of exact exchange comes from the electronic permittivity in r²SCAN, and wasn't made self-consistent. Fitted to the screening in the random-phase approximation on r²SCAN's bands, its inverse range is 1.24 Å⁻¹.", "The search can still miss a lower structure. In 91 settled defects of a random sample, twelve further random starting structures at each charge that they held lowered the least energy at some Fermi level by over 0.1 eV in 11, in r²SCAN's first supercell. The median of those falls was 0.4 eV (17% of the gap), and the largest 1.9 eV. Counting unstable charges too, 27 of 424 states fell by over 0.1 eV. This record's search had one more round than was tested there, and how often that still misses a structure wasn't measured.", "To scale any error here, 0.1 eV is 4.3% of this crystal's gap in HSE06. The tests and other runs of ours that the methods' notes cite mostly used earlier builds of the programs."], "on r²SCAN": ["Aligned by the mean electrostatic potential, HSE06's valence-band top lies 0.29 eV below r²SCAN's, and its conduction-band bottom 0.08 eV above r²SCAN's, whose gap is 1.94 eV with the supercell's settings. Unless it is said below, a deep level stays put while those edges move, so its depth changes by that edge's shift.", "With r²SCAN, VASP also relaxed the states that are stable or nearly so in a larger supercell, of 96 atoms whose images lie 13.4 Å apart, and corrected them likewise. That changed their energies by −0.01 eV at +1. The results include those changes, while the structures are the first cell's. Any other charge takes the change of the nearest one that was repeated. Counting from the valence-band top, the first cell alone gave (+1/0) shallow, about 0.15 eV from the conduction-band bottom by a hydrogen-like model.", "The level (+1/0) is shallow: no deeper state of its electron was found by a search that began in PBEsol, and a hydrogen-like model with a calculated band mass of 1.1 free-electron masses binds it by roughly 0.15 eV.", "These energies put the crystal 3 meV per atom above its competing phases of other formulas, which is within the functional's error, so it is taken as level with them, which narrows the chemical potentials' range or fixes them. From its element at 0 K, whatever else that would form, it costs 0.90 eV less.", "With the Fermi level less than 0.79 eV above the valence-band top its energy is below zero, so it would form until it had pushed the Fermi level back.", "The chemical potentials rest on energies at 0 K in r²SCAN, by our DFT code, of the elements, the host and any competing phases, each relaxed within its symmetry and searched for lower magnetic states in small cells. Those phases were picked from lists of known and predicted crystals by earlier calculations and learned potentials' estimates, so one may have been missed. Unmeasured cells that seem to be only the host with a little of the guest weren't counted.", "The potentials depend on a compound of which our lists have no measured structure. If it isn't really so stable, the defect would usually cost less."], "on HSE06": ["Our DFT code then relaxed the perfect cell and two of the defect's structures in HSE06, on the same lattice. The perfect cell's atoms hardly moved. The valence-band top and the gap of 2.31 eV are HSE06's by our DFT code for the crystal's own cell, whose atoms were relaxed likewise, but on a k-mesh and with its symmetry kept. That hardly changed the gap.", "At each structure's end our DFT code searched for a lower electronic state, with the net spin free. The atoms were held in that search, so it can miss a state that is lower only once they have moved. For the states that count it found none more than 0.03 eV lower.", "With r²SCAN, VASP also relaxed the states that are stable or nearly so in a larger supercell, of 96 atoms whose images lie 13.4 Å apart, and corrected them likewise. That changed their energies by −0.01 eV at +1. HSE06 wasn't run in that cell, and its energies at those charges are given the same changes. Any other charge takes the change of the nearest one that was repeated.", "As the Fermi level rises through the gap, the defect's charge goes from +1 to 0. (+1/0) is shallow: no deeper state of its electron was found, and a hydrogen-like model with a calculated band mass of 1.1 free-electron masses binds it by roughly 0.15 eV. No negative state was found to be stable in the gap.", "Counting from the valence-band top, the study from r²SCAN's energies, in the same gap, has (+1/0) shallow, about 0.15 eV from the conduction-band bottom by a hydrogen-like model.", "In HSE06 some of the charge is in a band at a charge of 0, so that state is left out.", "The defect's own relaxation in HSE06 gained 0.00 eV at +1.", "These further numbers aren't settled. A state at a charge of 0 isn't counted, since some of the charge is in a band. If it is counted, then by HSE06's own states, at +1 and 0, (+1/0) lies 0.07 eV inside the conduction band. The energy of so spread an electron depends on the cell. At its one k-point, the perfect crystal's lowest empty level lies 0.44 eV above the conduction-band bottom, and the electron gains up to 0.13 eV by exchange with itself.", "A shallow level's depth isn't the hybrid's own, since the model takes the mass and permittivity that the study in r²SCAN used."], "on DD-RSH-CAM": ["Our DFT code then relaxed the perfect cell and two of the defect's structures in DD-RSH-CAM, on the same lattice. The perfect cell's atoms moved by up to 0.01 Å, which gained 0.01 eV, and the defect's structures were given the same moves beforehand. The valence-band top and the gap of 2.46 eV are DD-RSH-CAM's by our DFT code for the crystal's own cell, whose atoms were relaxed likewise, but on a k-mesh and with its symmetry kept. That widened the gap by 0.01 eV. DD-RSH-CAM's share of exact exchange falls from 100% at short range to 13% at long range, which is the inverse of the crystal's electronic permittivity, and is half way between at 0.4 Å.", "At each structure's end our DFT code searched for a lower electronic state, with the net spin free. The atoms were held in that search, so it can miss a state that is lower only once they have moved. For the states that count it found none more than 0.03 eV lower.", "With r²SCAN, VASP also relaxed the states that are stable or nearly so in a larger supercell, of 96 atoms whose images lie 13.4 Å apart, and corrected them likewise. That changed their energies by −0.01 eV at +1. DD-RSH-CAM wasn't run in that cell, and its energies at those charges are given the same changes. Any other charge takes the change of the nearest one that was repeated.", "As the Fermi level rises through the gap, the defect's charge goes from +1 to 0. (+1/0) is shallow: no deeper state of its electron was found, and a hydrogen-like model with a calculated band mass of 1.1 free-electron masses binds it by roughly 0.15 eV. No negative state was found to be stable in the gap.", "Counting from the valence-band top, the study from r²SCAN's energies, in HSE06's gap of 2.3 eV, has (+1/0) shallow, about 0.15 eV from the conduction-band bottom by a hydrogen-like model.", "In DD-RSH-CAM some of the charge is in a band at a charge of 0, so that state is left out.", "The defect's own relaxation in DD-RSH-CAM gained 0.00 eV at +1.", "These further numbers aren't settled. A state at a charge of 0 isn't counted, since some of the charge is in a band. If it is counted, then by DD-RSH-CAM's own states, at +1 and 0, (+1/0) lies 0.02 eV below the conduction-band bottom. The energy of so spread an electron depends on the cell. At its one k-point, the perfect crystal's lowest empty level lies 0.46 eV above the conduction-band bottom, and the electron gains up to 0.24 eV by exchange with itself.", "A shallow level's depth isn't the hybrid's own, since the model takes the mass and permittivity that the study in r²SCAN used."]}, "run_times": ["HSE06 single point, with a search for lower states, in our DFT code (48 atoms): 61 s on 8 vCPUs (AMD EPYC).", "HSE06 relaxation, with a search for lower states, in our DFT code, 3 runs (48 to 49 atoms): 26 to 213 s each on 8 vCPUs (AMD EPYC, Intel Xeon).", "HSE06 band edges of the host in our DFT code (8 atoms): 6 s on 16 vCPUs (AMD EPYC).", "HSE06 relaxation of the host's own cell in our DFT code (8 atoms): 13 s on 8 vCPUs (AMD EPYC).", "HSE06 band edges of the host in our DFT code (8 atoms): 11 s on 8 vCPUs (AMD EPYC).", "DD-RSH-CAM single point, with a search for lower states, in our DFT code (48 atoms): 70 s on 8 vCPUs (AMD EPYC).", "DD-RSH-CAM relaxation, with a search for lower states, in our DFT code, 3 runs (48 to 49 atoms): 40 to 178 s each on 8 vCPUs (AMD EPYC).", "DD-RSH-CAM band edges of the host in our DFT code (8 atoms): 5 s on 16 vCPUs (AMD EPYC).", "DD-RSH-CAM relaxation of the host's own cell in our DFT code (8 atoms): 17 s on 8 vCPUs (AMD EPYC).", "DD-RSH-CAM band edges of the host in our DFT code (8 atoms): 25 s on 8 vCPUs (Intel Xeon).", "HSE06 single point of a reference in our DFT code (1 atoms): 7 s on 8 vCPUs (AMD EPYC).", "r²SCAN single point, with a search for lower states, in our DFT code, 2 runs (48 to 49 atoms): 26 to 47 s each on 8 vCPUs (AMD EPYC, Intel Xeon).", "r²SCAN single point of a reference in our DFT code (1 atoms): 4 s on 8 vCPUs (AMD EPYC)."]}